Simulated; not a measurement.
{"formula": "ScZr2Pd", "space_group": "I4/mmm", "property": "plasma frequency and Fermi velocity", "method": {"name": "r²SCAN", "program": "The DFT code and BoltzTraP2 26.3.1", "known_error": "In our tests on 28 metals, its plasma frequencies missed the measured ones by 13% in the median and were mostly too high, most of all in the magnets Fe and FeSn, at 1.7 and 2.6 times the measured."}, "notes": ["BoltzTraP2 interpolated the bands from 338 irreducible k-points. The sums over the Fermi surface are at 300 K, without spin–orbit coupling. The plasma frequency is Drude's, unscreened. All electrons are taken to have one mean free path λ, which isn't calculated. Correlations that make electrons heavier are left out."], "values": {"plasma_frequency_eV": 3.53, "rms_fermi_velocity_1e5_m_per_s": 3.03, "resistivity_times_mean_free_path_1e-16_ohm_m2": 13.1, "lowest_plasma_frequency_eV": 2.67, "highest_plasma_frequency_eV": 3.89, "resistivity_times_mean_free_path_along_best_axis_1e-16_ohm_m2": 11.0, "resistivity_times_mean_free_path_along_worst_axis_1e-16_ohm_m2": 21.2}, "structure": {"cell": {"a": 4.712, "c": 14.869}, "sites": [["Sc", "4e", 0, 0, 0.1438], ["Zr", "4c", 0, 0.5, 0], ["Zr", "4e", 0, 0, 0.3644], ["Pd", "4d", 0, 0.5, 0.25]], "relaxed_in": "r²SCAN", "starting_structure": "a calculated one from the Alexandria database"}, "ground_state": {"method": "r²SCAN", "program": "dft", "energy_above_hull_meV_per_atom": 72, "magnetic_order": "none"}, "notes_on_the_results": {"notes": ["The plasma frequency is 3.89 eV in the ab plane and 2.67 along c, with a root mean square of 3.53. On their own k-mesh, these sums have 1.07 states per eV and atom at the Fermi level.", "The resistivity times λ is 11.0 × 10⁻¹⁶ Ω m² in the ab plane and 21.2 along c, with a harmonic mean of 13.1."]}, "run_times": {"this_property": ["r²SCAN single point with band energies, 2 runs (8 atoms, 288 k-points): 16 s (bands at 60 k-points) and 18 s (bands at 117 k-points) on 4 vCPUs (AMD EPYC).", "r²SCAN single point with band energies, 3 runs (8 atoms, 288 k-points): from 11 s (bands at 338 k-points) to 14 s (bands at 320 k-points) on 16 vCPUs (AMD EPYC), summing to 37 s.", "BoltzTraP2, band interpolation and Boltzmann transport, 3 runs (8 atoms): from 3 s (6 bands, 60 irreducible k-points) to 4 s (7 bands, 338 irreducible k-points) on 4 vCPUs (AMD EPYC), summing to 10 s.", "Together these used 13 vCPU-minutes."]}}